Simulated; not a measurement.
{"material": "amorphous Tm₀.₈Ta₀.₂O₁.₇ on monolayer MoS₂", "family": "amorphous insulators on monolayer channels", "design": {"channel": "MoS2", "host": "Tm", "guest": "Ta", "share": 0.2, "nitrogen": 0}, "what": "one cell of amorphous Tm₀.₈Ta₀.₂O₁.₇", "formula": "Ta7Tm29O61", "method": "Quenched from the melt with the learned potential PET-MAD, which also gave the vibrations, and relaxed with its cell in r²SCAN (our DFT code). The gap with vibrations is from one snapshot, so its difference from the gap at rest is noisy. A gap is at Γ. It passes over one filled level for every 20 anions, and up to as many empty ones that are spread over fewer than ten atoms. The optical permittivity is from r²SCAN in VASP.", "check_against_measurements": {"summary": "This method failed its check, against 20 barriers for holes by photoemission on MoS₂ and WS₂ of one or more layers. A change of insulator was 1.31 eV off (root mean square), where 0.5 was allowed and predicting no change gives 1.28. The values were 1.0 eV off, and the worst, one each of TiO₂ and ZnO, 2.5 eV. Three changes of channel on silica were 0.95 eV off, against 0.57. Six conduction edges by internal photoemission were from 0.4 eV too low to 1.4 eV too high. These figures are from before hydrogen was tethered to the anions in the melt. The channel's gap, which the barrier for electrons subtracts, is unchecked, as are the density, the permittivity and the bonds.", "properties": {}}, "known_limit": "Where our DFT code holds a lanthanide's 4f shell in the core, it uses pslibrary's PAW files with an added f projector. That projector was set by agreement with VASP, so a repeat in VASP isn't wholly independent.", "caveats": ["The learned potential treated Tm as Lu. DFT has Tm with its 4f shell in the core, so the edges leave out any 4f levels.", "By our own rule, a cell is partly crystallised if its cations' strongest Bragg peak is over half a perfect crystal's. Glassy ones have 0.15 to 0.4 of it, and some lie between.", "The hybrid's gaps of these glasses can miss those of real films by about 2 eV either way. Silica's is 9.9 eV against a measured 8.9 (Afanas'ev and Stesmans, 2000)."], "quench_ps": 14.7, "partly_crystallised": false, "density_g_cm3": 8.884, "optical_permittivity_zz": 3.891, "gap_ev": {"r2scan": 4.181, "hse06": 5.247, "dielectric_dependent_pbe0": 6.068, "dielectric_dependent_pbe0_with_vibrations": 5.78}, "cations": {"Ta": {"anions_around": 5.714, "median_bond_angstrom": 1.977}, "Tm": {"anions_around": 6.552, "median_bond_angstrom": 2.248}}, "largest_force_left_ev_angstrom": 0.02, "structure_from_learned_potential": {"lattice_angstrom": [[11.023, 0.0, 0.0], [0.0, 11.023, 0.0], [0.0, 0.0, 11.023]], "sites_fractional": [["O", 0.7062, 0.843, 0.8016], ["O", 0.6584, 0.7319, 0.0279], ["O", 0.3184, 0.1852, 0.7336], ["O", 0.8317, 0.5185, 0.4166], ["Ta", 0.3002, 0.0398, 0.6577], ["Tm", 0.4472, 0.3166, 0.1164], ["O", 0.1839, 0.2332, 0.9322], ["Tm", 0.3274, 0.098, 0.9531], ["Tm", 0.8205, 0.5558, 0.0152], ["O", 0.8989, 0.4756, 0.1742], ["O", 0.3258, 0.9023, 0.0106], ["Tm", 0.0704, 0.3512, 0.0374], ["O", 0.6054, 0.1938, 0.1035], ["O", 0.6585, 0.6243, 0.2989], ["O", 0.0415, 0.8278, 0.2713], ["Ta", 0.5424, 0.591, 0.0042], ["Tm", 0.7022, 0.1598, 0.5254], ["O", 0.8605, 0.0306, 0.5068], ["Tm", 0.2187, 0.1178, 0.2708], ["Tm", 0.6037, 0.4284, 0.7083], ["O", 0.1011, 0.0323, 0.0958], ["O", 0.3523, 0.1493, 0.1388], ["Tm", 0.9555, 0.6359, 0.2771], ["O", 0.4111, 0.4554, 0.7049], ["Tm", 0.5594, 0.9141, 0.6888], ["Tm", 0.0661, 0.5921, 0.8308], ["Tm", 0.6239, 0.146, 0.9072], ["O", 0.4924, 0.005, 0.8681], ["Ta", 0.6683, 0.0822, 0.2165], ["O", 0.4434, 0.7297, 0.8819], ["O", 0.2874, 0.4163, 0.1772], ["O", 0.8048, 0.4869, 0.6615], ["O", 0.5849, 0.6174, 0.6261], ["Ta", 0.9439, 0.9171, 0.3899], ["Tm", 0.4598, 0.9145, 0.3969], ["Tm", 0.7035, 0.681, 0.4808], ["Tm", 0.3139, 0.3612, 0.8383], ["O", 0.0306, 0.0681, 0.3469], ["Tm", 0.5192, 0.8763, 0.0211], ["O", 0.4426, 0.0343, 0.5622], ["O", 0.836, 0.7788, 0.3655], ["Tm", 0.7553, 0.661, 0.7466], ["Tm", 0.1841, 0.7584, 0.4018], ["Tm", 0.048, 0.0881, 0.8937], ["Tm", 0.2718, 0.5801, 0.0821], ["O", 0.8939, 0.6788, 0.8772], ["O", 0.6402, 0.4812, 0.0958], ["O", 0.1876, 0.0697, 0.5402], ["O", 0.2711, 0.9196, 0.2934], ["O", 0.3109, 0.2537, 0.3909], ["O", 0.5317, 0.37, 0.301], ["O", 0.44, 0.6813, 0.1124], ["O", 0.8548, 0.29, 0.5569], ["O", 0.3474, 0.4907, 0.4589], ["O", 0.0358, 0.4634, 0.6845], ["Tm", 0.8494, 0.9343, 0.684], ["Ta", 0.2902, 0.8054, 0.849], ["O", 0.8356, 0.7581, 0.6075], ["O", 0.6937, 0.9907, 0.0322], ["Tm", 0.179, 0.4307, 0.3372], ["O", 0.5648, 0.3079, 0.5488], ["O", 0.7006, 0.2898, 0.8059], ["O", 0.0496, 0.861, 0.5067], ["O", 0.9358, 0.2082, 0.9985], ["O", 0.0616, 0.5741, 0.4458], ["O", 0.6904, 0.0588, 0.6873], ["O", 0.8174, 0.9842, 0.2393], ["O", 0.5622, 0.9195, 0.2175], ["O", 0.2291, 0.6771, 0.7442], ["O", 0.4175, 0.477, 0.9777], ["O", 0.6491, 0.5481, 0.8681], ["O", 0.4517, 0.2496, 0.9278], ["O", 0.7771, 0.2208, 0.2668], ["O", 0.3605, 0.7526, 0.4645], ["O", 0.6045, 0.8479, 0.5045], ["O", 0.1608, 0.6272, 0.2374], ["Tm", 0.7264, 0.4324, 0.2701], ["Tm", 0.8213, 0.8481, 0.9638], ["O", 0.1699, 0.7338, 0.9665], ["O", 0.0572, 0.3392, 0.4631], ["O", 0.3647, 0.8608, 0.6931], ["Tm", 0.7097, 0.7849, 0.2171], ["O", 0.091, 0.2731, 0.2191], ["Tm", 0.9449, 0.1462, 0.1851], ["Tm", 0.1725, 0.8622, 0.1287], ["Tm", 0.0141, 0.1645, 0.5338], ["Ta", 0.9486, 0.4565, 0.5345], ["O", 0.2147, 0.9756, 0.8155], ["O", 0.8709, 0.7228, 0.1184], ["O", 0.1816, 0.4821, 0.9374], ["O", 0.5916, 0.0954, 0.3692], ["Ta", 0.4396, 0.3507, 0.4386], ["O", 0.9423, 0.446, 0.9171], ["O", 0.9401, 0.938, 0.8521], ["Tm", 0.8841, 0.3251, 0.7743], ["Tm", 0.3879, 0.6317, 0.6162], ["O", 0.9858, 0.1612, 0.7256]]}, "structure_after_r2scan": {"lattice_angstrom": [[10.987, 0.024, 0.116], [0.024, 11.078, -0.365], [0.116, -0.365, 10.98]], "sites_fractional": [["O", 0.6803, 0.8457, 0.8547], ["O", 0.6552, 0.7267, 0.0481], ["O", 0.3365, 0.1655, 0.7366], ["O", 0.8304, 0.4779, 0.4058], ["Ta", 0.313, 0.0196, 0.6539], ["Tm", 0.4499, 0.3349, 0.1219], ["O", 0.1872, 0.231, 0.9228], ["Tm", 0.3401, 0.1045, 0.9474], ["Tm", 0.8069, 0.5571, 0.0161], ["O", 0.8943, 0.4534, 0.1554], ["O", 0.3364, 0.9122, 0.0028], ["Tm", 0.0631, 0.356, 0.0384], ["O", 0.6161, 0.2181, 0.126], ["O", 0.7126, 0.6007, 0.2762], ["O", 0.0611, 0.8255, 0.284], ["Ta", 0.5306, 0.5955, 0.0111], ["Tm", 0.7048, 0.1625, 0.5256], ["O", 0.8631, 0.0432, 0.4924], ["Tm", 0.2342, 0.1398, 0.2771], ["Tm", 0.6122, 0.435, 0.7026], ["O", 0.0826, 0.0158, 0.0776], ["O", 0.3565, 0.1653, 0.1337], ["Tm", 0.9315, 0.613, 0.274], ["O", 0.4091, 0.4284, 0.664], ["Tm", 0.5868, 0.9201, 0.7014], ["Tm", 0.0601, 0.586, 0.8326], ["Tm", 0.6384, 0.1665, 0.9152], ["O", 0.5128, 0.0227, 0.8705], ["Ta", 0.6708, 0.0842, 0.2143], ["O", 0.442, 0.7203, 0.8937], ["O", 0.2795, 0.4164, 0.1737], ["O", 0.7956, 0.5242, 0.6377], ["O", 0.571, 0.6182, 0.6211], ["Ta", 0.9381, 0.92, 0.3743], ["Tm", 0.4516, 0.9164, 0.3804], ["Tm", 0.7038, 0.6572, 0.4757], ["Tm", 0.3178, 0.3563, 0.8323], ["O", 0.0418, 0.0668, 0.3376], ["Tm", 0.5397, 0.8848, 0.0028], ["O", 0.4644, 0.0088, 0.5662], ["O", 0.8424, 0.7731, 0.379], ["Tm", 0.737, 0.6812, 0.7572], ["Tm", 0.1466, 0.7396, 0.4304], ["Tm", 0.0561, 0.0755, 0.8882], ["Tm", 0.2587, 0.579, 0.0878], ["O", 0.8859, 0.6801, 0.8751], ["O", 0.6204, 0.4725, 0.0889], ["O", 0.2039, 0.0614, 0.5405], ["O", 0.2919, 0.9563, 0.2748], ["O", 0.3147, 0.2706, 0.4106], ["O", 0.5218, 0.393, 0.3237], ["O", 0.4241, 0.676, 0.1296], ["O", 0.8612, 0.2871, 0.5769], ["O", 0.3296, 0.5159, 0.458], ["O", 0.024, 0.4476, 0.6916], ["Tm", 0.8783, 0.9526, 0.6691], ["Ta", 0.2942, 0.8003, 0.8561], ["O", 0.7476, 0.8094, 0.6189], ["O", 0.7128, 0.0174, 0.0383], ["Tm", 0.1781, 0.4352, 0.3417], ["O", 0.5839, 0.3164, 0.54], ["O", 0.7088, 0.3058, 0.8065], ["O", 0.0164, 0.8721, 0.5224], ["O", 0.9375, 0.2084, 0.9853], ["O", 0.0413, 0.5758, 0.4669], ["O", 0.7095, 0.0662, 0.6926], ["O", 0.8206, 0.9679, 0.2405], ["O", 0.5637, 0.9317, 0.1978], ["O", 0.2243, 0.6776, 0.7405], ["O", 0.4071, 0.4822, 0.9687], ["O", 0.6426, 0.5566, 0.8673], ["O", 0.4615, 0.2595, 0.9295], ["O", 0.7881, 0.2064, 0.2821], ["O", 0.3222, 0.7845, 0.478], ["O", 0.586, 0.7856, 0.4033], ["O", 0.1376, 0.6031, 0.25], ["Tm", 0.72, 0.4037, 0.253], ["Tm", 0.8359, 0.8515, 0.9828], ["O", 0.1776, 0.7332, 0.9766], ["O", 0.0593, 0.3341, 0.4592], ["O", 0.3931, 0.8475, 0.7086], ["Tm", 0.6971, 0.7838, 0.2384], ["O", 0.0924, 0.2691, 0.2124], ["Tm", 0.9537, 0.1417, 0.1791], ["Tm", 0.1856, 0.8747, 0.1352], ["Tm", 0.0279, 0.1607, 0.5248], ["Ta", 0.9386, 0.4468, 0.5374], ["O", 0.2211, 0.9646, 0.8079], ["O", 0.8782, 0.7157, 0.1222], ["O", 0.177, 0.4783, 0.9328], ["O", 0.5956, 0.0846, 0.3727], ["Ta", 0.433, 0.3758, 0.4704], ["O", 0.9403, 0.4496, 0.9164], ["O", 0.9392, 0.9278, 0.8476], ["Tm", 0.8984, 0.3065, 0.783], ["Tm", 0.3812, 0.6558, 0.605], ["O", 0.9871, 0.1321, 0.7161]]}, "run_times": ["r²SCAN and HSE06 on the channel in our DFT code, 2 runs (3 to 12 atoms): 8 to 30 s each on 16 vCPUs (AMD EPYC, Intel Xeon).", "melt, quench and vibrations of the glass with PET-MAD, 6 runs (97 atoms): 732 to 1,465 s each on 4 vCPUs (AMD EPYC, Intel Xeon).", "r²SCAN relaxation of the glass in our DFT code, 6 runs (97 atoms): 130 to 481 s each on 16 vCPUs (AMD EPYC, Intel Xeon).", "levels of the glass in our DFT code, once with HSE06 and twice with dielectric-dependent PBE0, 6 runs (97 atoms): 181 to 296 s each on 16 vCPUs (AMD EPYC).", "melt and quench of the film with PET-MAD, 16 runs (120 atoms): 711 to 1,988 s each on 4 vCPUs (AMD EPYC, Intel Xeon).", "relaxation of the sheet on the film with PET-MAD and D3, 16 runs (156 atoms): 234 to 1,237 s each on 4 vCPUs (AMD EPYC, Intel Xeon).", "r²SCAN+rVV10 relaxation of the stack in our DFT code, 16 runs (156 atoms): 74 to 177 s each on 16 vCPUs (AMD EPYC, Intel Xeon)."]}